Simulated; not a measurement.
{"material": "amorphous SiO₂/largely crystalline HfO₂ with an oxide layer of 75% Al and 25% Lu", "family": "dipole layers between amorphous silica and largely crystalline hafnia", "design": {"dopant": "Al", "codopant": "Lu", "share": 25}, "added_cations_1e14_per_cm2": {"Al": 5.44, "Lu": 1.81}, "method": "Learned potentials made this structure. NEP89 quenched the two films, and PET-MAD relaxed them, and then, with every mass set to 25 u, melted the middle of the stack at 5000 K, held it at 3200 K for 4.5 ps, cooled it to 1400 K in 9 ps and then to 100 K, and relaxed it. r²SCAN at 500 eV (PAW, Γ point, dipole correction) then relaxed it for up to 12 steps, towards 0.12 eV/Å. Atoms tagged 0 stayed where the potentials put them, and those tagged 2 moved as one body. The undoped stacks' and crystalline oxides' values were calculated beforehand in the DFT code, with the same PAW files. A threshold shift is the vacuum step of a blank, which is the same stack with a layer of HfO₂, less this stack's.", "check_against_measurements": "This method missed its check: for six elements, differences between mean shifts were 0.32 V off, where 0.25 was allowed and predicting no change gives 0.44. That supports a large change's direction, and not its size. The other quantities are unchecked. Measured with Al alone, in other stacks: +40 mV for each 10¹⁴/cm² (Suarez-Segovia et al., IEEE Electron Device Letters), and +0.12 V for 0.56 nm of its oxide (Zheng et al., IEEE Transactions on Electron Devices, 2022). No measured shift was compared for Lu.", "limits": "There is no silicon channel, gate metal or fixed charge, and the layer was put at the interface by hand. The potentials have no explicit long-range electrostatics. PET-MAD's energies favour large dipoles more than r²SCAN's do, so it probably exaggerates differences between layers. The slab's free faces can set its gap. The melt's height is fixed by an assumed volume for each oxide, which the added thickness mostly repeats.", "note": "This is one small glass. Its step scatters from glass to glass by 0.6 to 1.2 V, depending on the layer, so only the mean of many is a prediction. A state's shares are as the DFT code divides it among the atoms, and another division would give other shares.", "zero_of_the_shifts": "The blank only adds HfO₂ to HfO₂, which should shift nothing, yet its vacuum step lies 0.26 ± 0.05 V from that of the stack with no layer, for an unknown cause. So the zero of these shifts is unsure by about that much, and those from the blank were mostly more negative than the measured ones. This layer's mean shift is negative from the blank and positive from the stack with no layer, so the calculation doesn't show which way it moves a threshold.", "threshold_shift_of_all_cells_V": {"mean": -0.041, "standard_error": 0.077, "cells": 127, "mean_from_the_stack_with_no_layer": 0.223}, "r2SCAN": {"vacuum_step_hafnia_less_silica_eV": -2.369, "slab_gap_eV": 3.797, "highest_filled_state_shares": {"O": 0.93, "Si": 0.03, "Hf": 0.02, "Al": 0.01, "Lu": 0.01}, "lowest_empty_state_shares": {"O": 0.41, "Si": 0.0, "Hf": 0.58, "Al": 0.0, "Lu": 0.0}, "threshold_shift_V": 1.0, "largest_force_left_eV_per_angstrom": 0.06, "dopants": {"Al": {"effective_coordination_number": 4.04, "oxygen_bond_angstrom": 1.781, "share_of_its_oxygens_on_Si": 0.3, "share_of_its_oxygens_on_Hf": 0.6}, "Lu": {"effective_coordination_number": 5.31, "oxygen_bond_angstrom": 2.244, "share_of_its_oxygens_on_Si": 0.42, "share_of_its_oxygens_on_Hf": 0.5}}, "Si_O_Si_bridges": 42, "oxygens_on_one_Si": 12, "O_O_bonds": 0}, "structure_from_the_learned_potentials": {"cell_angstrom": [10.5, 10.5, 28.0], "elements": "O O Si O O O O Si Si O O Si O O O Si O O Si Si Si O O Si O O O Si O O Si Si O O O O O Si Si O O O Si Si O O Si O O Si O O O O O O O O O Si O Si Si O O O O Si Si O O Si Hf O O O Hf Hf O O O Hf O Hf O Hf Hf O O Hf Hf O O O O Hf O O O O Hf Hf O Hf Hf O O O O O O O O O Hf Hf Hf Hf O O O O O Hf O O Hf O O O O Hf O O O Hf Hf O O O Hf O O O O Al Al O Al Al O O O Lu Al O O O Al Lu O O O O", "tags": "10001011101011000110110111110011001110110101000100010101111001010000100011221212111121222222212221121212211211221112122212211111111212221122122111111111111111111111", "positions_angstrom": [[8.442, 2.026, 10.025], [0.514, 7.755, 7.821], [7.578, 5.099, 5.86], [5.448, 2.96, 7.214], [7.617, 3.28, 13.676], [6.96, 9.418, 5.642], [9.252, 9.324, 15.398], [5.316, 3.337, 10.743], [2.575, 0.538, 9.376], [1.35, 4.02, 5.275], [9.322, 0.366, 17.579], [0.034, 3.964, 6.26], [1.096, 1.326, 9.667], [4.589, 9.199, 12.719], [3.249, 5.728, 5.506], [6.077, 6.374, 8.113], [7.47, 6.648, 5.286], [9.782, 5.91, 9.462], [9.938, 1.193, 9.936], [3.808, 7.034, 6.27], [3.196, 4.203, 12.73], [5.932, 1.935, 10.201], [5.039, 7.69, 5.441], [7.364, 1.739, 14.136], [0.398, 6.776, 11.555], [9.762, 0.259, 11.261], [7.328, 10.215, 10.457], [6.603, 6.02, 11.202], [6.71, 7.757, 7.546], [0.316, 5.029, 7.451], [7.118, 1.041, 9.518], [3.1, 9.445, 12.143], [4.504, 6.445, 7.644], [2.979, 3.756, 7.347], [4.228, 3.187, 11.944], [3.043, 0.028, 10.869], [6.443, 4.388, 11.252], [4.164, 3.02, 8.171], [9.634, 5.873, 11.083], [6.578, 8.263, 14.722], [4.05, 3.232, 5.023], [1.873, 6.284, 9.443], [5.555, 2.891, 5.608], [9.435, 0.324, 15.915], [9.461, 0.794, 8.454], [3.743, 1.508, 8.579], [9.966, 0.881, 6.924], [8.452, 8.882, 12.537], [0.534, 10.145, 6.612], [2.902, 4.169, 5.755], [2.411, 9.718, 8.351], [6.125, 6.424, 9.715], [6.595, 4.036, 5.095], [4.126, 4.859, 13.94], [0.008, 2.388, 6.648], [7.552, 0.777, 12.877], [8.151, 6.467, 11.42], [2.747, 5.424, 11.754], [2.613, 8.047, 11.442], [0.559, 6.25, 8.462], [9.084, 4.483, 5.694], [8.264, 10.272, 11.791], [1.488, 8.949, 7.265], [4.515, 3.928, 9.458], [8.576, 0.774, 6.114], [6.12, 1.372, 5.432], [6.996, 5.216, 7.395], [7.029, 0.372, 6.368], [1.935, 6.64, 11.058], [2.605, 8.134, 6.379], [6.599, 0.377, 7.993], [6.583, 7.89, 5.922], [2.119, 10.233, 15.485], [2.839, 9.042, 19.402], [6.644, 5.546, 22.969], [1.724, 0.298, 21.163], [3.838, 3.738, 18.307], [2.836, 9.045, 21.445], [4.806, 1.918, 17.569], [9.501, 3.797, 20.965], [10.355, 7.094, 14.187], [2.015, 7.48, 18.409], [1.58, 8.182, 16.472], [0.47, 3.946, 18.986], [4.201, 2.048, 22.933], [0.316, 0.207, 18.941], [0.249, 0.295, 22.55], [4.254, 0.299, 20.969], [9.45, 2.048, 22.924], [2.838, 2.048, 21.454], [8.085, 5.546, 21.441], [9.448, 5.551, 22.92], [6.645, 9.041, 22.97], [3.158, 2.084, 19.422], [1.392, 2.046, 22.977], [5.5, 0.292, 22.554], [4.252, 3.795, 20.97], [8.216, 8.999, 19.325], [1.889, 0.256, 17.729], [6.971, 3.794, 21.162], [5.192, 6.726, 19.061], [5.499, 7.293, 22.548], [0.29, 8.609, 18.839], [5.499, 3.794, 22.555], [8.087, 2.045, 21.447], [8.159, 5.622, 19.376], [3.163, 5.658, 19.255], [1.722, 3.796, 21.164], [1.83, 5.583, 15.684], [2.987, 1.583, 15.37], [9.499, 7.295, 20.958], [6.972, 0.294, 21.16], [0.522, 6.071, 18.926], [4.024, 7.455, 17.662], [7.464, 3.898, 18.559], [0.247, 3.796, 22.553], [5.576, 8.525, 16.504], [2.835, 5.548, 21.447], [1.391, 5.548, 22.971], [9.503, 0.3, 20.962], [9.576, 6.562, 16.734], [4.25, 7.293, 20.963], [6.644, 2.042, 22.974], [3.761, 0.305, 18.667], [7.569, 1.997, 19.22], [0.333, 2.062, 19.464], [7.233, 0.051, 18.505], [8.005, 5.69, 14.516], [1.896, 3.662, 17.64], [4.355, 7.286, 15.036], [5.625, 4.766, 18.848], [0.246, 7.295, 22.545], [6.617, 7.343, 17.795], [1.718, 7.296, 21.153], [4.202, 9.044, 22.92], [8.085, 9.045, 21.439], [8.578, 7.874, 14.192], [5.452, 9.699, 18.798], [6.969, 7.295, 21.152], [1.393, 9.043, 22.97], [9.274, 7.253, 18.716], [9.451, 9.046, 22.915], [4.2, 5.548, 22.925], [9.428, 3.972, 17.758], [4.349, 4.553, 16.461], [5.259, 7.846, 13.559], [3.536, 5.758, 15.405], [9.658, 4.532, 11.992], [0.632, 6.876, 15.679], [4.644, 1.294, 15.911], [0.426, 0.893, 15.526], [9.939, 4.055, 15.035], [1.972, 3.479, 13.428], [6.076, 4.36, 14.829], [8.996, 4.434, 13.58], [5.808, 6.632, 12.449], [4.119, 10.08, 16.349], [8.4, 1.4, 15.313], [8.906, 4.943, 16.184], [1.413, 3.216, 15.383], [6.798, 10.165, 16.667], [5.86, 1.959, 14.804], [2.259, 9.824, 13.532], [7.264, 4.28, 16.616]]}, "structure_after_r2SCAN": {"cell_angstrom": [10.5, 10.5, 28.0], "elements": "O O Si O O O O Si Si O O Si O O O Si O O Si Si Si O O Si O O O Si O O Si Si O O O O O Si Si O O O Si Si O O Si O O Si O O O O O O O O O Si O Si Si O O O O Si Si O O Si Hf O O O Hf Hf O O O Hf O Hf O Hf Hf O O Hf Hf O O O O Hf O O O O Hf Hf O Hf Hf O O O O O O O O O Hf Hf Hf Hf O O O O O Hf O O Hf O O O O Hf O O O Hf Hf O O O Hf O O O O Al Al O Al Al O O O Lu Al O O O Al Lu O O O O", "tags": "10001011101011000110110111110011001110110101000100010101111001010000100011221212111121222222212221121212211211221112122212211111111212221122122111111111111111111111", "positions_angstrom": [[8.492, 2.05, 10.023], [0.514, 7.755, 7.821], [7.578, 5.099, 5.86], [5.448, 2.96, 7.214], [7.8, 3.185, 13.398], [6.96, 9.418, 5.642], [9.425, 9.264, 15.078], [5.416, 3.255, 10.668], [2.594, 0.546, 9.338], [1.35, 4.02, 5.275], [9.523, 0.257, 17.271], [0.034, 3.964, 6.26], [1.137, 1.369, 9.618], [4.774, 9.081, 12.451], [3.249, 5.728, 5.506], [6.077, 6.374, 8.113], [7.47, 6.648, 5.286], [9.753, 5.962, 9.399], [9.992, 1.24, 9.907], [3.808, 7.034, 6.27], [3.295, 4.137, 12.58], [5.987, 1.843, 10.158], [5.039, 7.69, 5.441], [7.515, 1.679, 13.928], [0.524, 6.695, 11.445], [9.876, 0.289, 11.219], [7.478, 10.156, 10.323], [6.734, 5.888, 11.14], [6.71, 7.757, 7.546], [0.316, 5.029, 7.451], [7.204, 1.015, 9.464], [3.26, 9.354, 11.955], [4.504, 6.445, 7.644], [2.979, 3.756, 7.347], [4.362, 3.104, 11.884], [3.112, 0.013, 10.794], [6.597, 4.268, 11.123], [4.164, 3.02, 8.171], [9.754, 5.8, 10.996], [6.779, 8.178, 14.461], [4.05, 3.232, 5.023], [1.924, 6.199, 9.34], [5.555, 2.891, 5.608], [9.617, 0.254, 15.607], [9.461, 0.794, 8.454], [3.743, 1.508, 8.579], [9.966, 0.881, 6.924], [8.633, 8.753, 12.272], [0.534, 10.145, 6.612], [2.902, 4.169, 5.755], [2.411, 9.718, 8.351], [6.206, 6.405, 9.716], [6.595, 4.036, 5.095], [4.188, 4.773, 13.806], [0.008, 2.388, 6.648], [7.624, 0.604, 12.763], [8.274, 6.32, 11.465], [2.898, 5.368, 11.604], [2.742, 7.98, 11.246], [0.559, 6.25, 8.462], [9.084, 4.483, 5.694], [8.4, 10.192, 11.654], [1.488, 8.949, 7.265], [4.575, 3.911, 9.446], [8.576, 0.774, 6.114], [6.12, 1.372, 5.432], [6.996, 5.216, 7.395], [7.029, 0.372, 6.368], [2.055, 6.568, 10.933], [2.605, 8.134, 6.379], [6.599, 0.377, 7.993], [6.583, 7.89, 5.922], [2.297, 10.141, 15.27], [3.085, 8.914, 19.061], [6.881, 5.426, 22.618], [1.962, 0.178, 20.812], [4.08, 3.625, 18.027], [3.073, 8.925, 21.093], [5.074, 1.826, 17.3], [9.738, 3.676, 20.613], [10.575, 7.041, 13.927], [2.232, 7.348, 18.099], [1.774, 8.146, 16.192], [0.683, 3.827, 18.66], [4.438, 1.928, 22.582], [0.498, 0.095, 18.631], [0.486, 0.174, 22.199], [4.492, 0.178, 20.618], [9.687, 1.927, 22.573], [3.076, 1.927, 21.102], [8.323, 5.425, 21.09], [9.686, 5.43, 22.569], [6.882, 8.921, 22.618], [3.375, 1.948, 19.093], [1.63, 1.926, 22.626], [5.737, 0.172, 22.202], [4.489, 3.675, 20.618], [8.436, 8.895, 18.978], [2.085, 0.156, 17.454], [7.208, 3.673, 20.811], [5.426, 6.609, 18.721], [5.736, 7.172, 22.196], [0.523, 8.493, 18.549], [5.736, 3.674, 22.203], [8.324, 1.924, 21.095], [8.392, 5.51, 19.031], [3.39, 5.533, 18.94], [1.959, 3.676, 20.812], [2.021, 5.549, 15.558], [3.178, 1.508, 15.138], [9.736, 7.174, 20.606], [7.209, 0.174, 20.808], [0.741, 5.944, 18.611], [4.226, 7.321, 17.343], [7.682, 3.786, 18.21], [0.484, 3.675, 22.201], [5.778, 8.454, 16.232], [3.073, 5.427, 21.096], [1.628, 5.428, 22.62], [9.74, 0.179, 20.611], [9.778, 6.48, 16.434], [4.487, 7.173, 20.612], [6.881, 1.922, 22.622], [3.982, 0.18, 18.334], [7.814, 1.89, 18.892], [0.562, 1.946, 19.171], [7.451, -0.037, 18.172], [8.242, 5.584, 14.259], [2.13, 3.536, 17.356], [4.53, 7.233, 14.813], [5.869, 4.656, 18.572], [0.484, 7.175, 22.193], [6.832, 7.221, 17.451], [1.955, 7.176, 20.801], [4.439, 8.923, 22.568], [8.323, 8.924, 21.088], [8.774, 7.752, 13.916], [5.682, 9.546, 18.451], [7.207, 7.175, 20.8], [1.63, 8.922, 22.618], [9.498, 7.15, 18.397], [9.688, 8.926, 22.563], [4.437, 5.428, 22.573], [9.65, 3.862, 17.43], [4.591, 4.514, 16.25], [5.425, 7.767, 13.351], [3.72, 5.719, 15.258], [9.87, 4.382, 11.748], [0.835, 6.828, 15.414], [4.836, 1.233, 15.643], [0.612, 0.825, 15.242], [10.138, 3.945, 14.77], [2.041, 3.401, 13.196], [6.252, 4.366, 14.494], [9.199, 4.284, 13.324], [5.933, 6.395, 12.433], [4.313, 10.016, 16.104], [8.593, 1.378, 15.081], [9.104, 4.859, 15.88], [1.581, 3.074, 15.16], [6.993, 10.11, 16.343], [6.026, 1.945, 14.568], [2.451, 9.685, 13.357], [7.456, 4.2, 16.296]]}, "run_times": ["melt and quench of 2 cells with the learned potential PET-MAD, 64 runs (164 atoms): 2,126 to 6,002 s each on 4 vCPUs (AMD EPYC, Intel Xeon).", "r²SCAN relaxation, 128 runs (164 atoms): 113 to 1,000 s each on 16 vCPUs (AMD EPYC, Intel Xeon).", "HSE06 single point, 4 runs (164 atoms): 379 to 558 s each on 16 vCPUs (AMD EPYC)."]}